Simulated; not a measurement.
{"formula": "CaFeO3", "space_group": "P2_1/c", "property": "electric field gradients and quadrupole couplings", "method": {"name": "r²SCAN+U (U = 2.5 eV on Fe)", "program": "dft", "known_error": "In our tests on 74 crystals, none a known magnet or with a U, 83 quadrupole couplings lay typically 10% from the measured ones, but small ones can be far off, and in four salts with nearly degenerate d orbitals Fe's Mössbauer splittings were mostly 1.6 to 3 times too large."}, "notes": ["The gradients are for atoms at rest. Vzz is the tensor's principal value of largest size. A coupling is the size of eQVzz/h, for the isotope's tabulated quadrupole moment Q (Stone, IAEA, INDC(NDS)-0833, 2021). A site's number counts its element's sites in the structure's order.", "The gradients are those of the magnetic state, whose order, uneven filling of the orbitals or slight distortion can give a site a gradient or an asymmetry that the structure's symmetry forbids. Where it makes a site's atoms differ, the largest is given. An NQR line leaves out the hyperfine field of that order, which would split it.", "The remaining notes are on the crystal's structure and ground state.", "The measured crystal that matches it was made under high pressure, and may be only metastable at normal pressure.", "r²SCAN+U can choose the wrong magnetic order, or give one to a crystal that really has none."], "caution": "Some of these results are doubtful; see the notes after them.", "structure": {"cell": {"a": 5.311, "b": 5.363, "c": 9.204, "beta": 125.19}, "sites": [["Ca", "4e", 0.2421, 0.0401, 0.75], ["Fe", "2a", 0, 0, 0], ["Fe", "2d", 0.5, 0, 0.5], ["O", "4e", 0.1724, 0.2157, 0.4632], ["O", "4e", 0.2478, 0.7102, 0.4634], ["O", "4e", 0.3171, 0.0139, 0.247]], "relaxed_in": "r²SCAN+U (U = 2.5 eV on Fe)", "starting_structure": "a calculated one from the Materials Project"}, "values": {"sites": {"Ca": {"Vzz_1e21_V_per_m2": -1.95, "asymmetry": 0.66, "isotope": "43Ca", "quadrupole_coupling_size_MHz": 1.93, "highest_NQR_line_MHz": 0.394}, "Fe1": {"Vzz_1e21_V_per_m2": -0.46, "asymmetry": 0.09}, "Fe2": {"Vzz_1e21_V_per_m2": -0.47, "asymmetry": 0.14}, "O1": {"Vzz_1e21_V_per_m2": 11.8, "asymmetry": 0.03, "Vzz_axis": "towards a neighbouring Fe", "isotope": "17O", "quadrupole_coupling_size_MHz": 7.3, "highest_NQR_line_MHz": 2.19}, "O2": {"Vzz_1e21_V_per_m2": 11.7, "asymmetry": 0.02, "Vzz_axis": "towards a neighbouring Fe", "isotope": "17O", "quadrupole_coupling_size_MHz": 7.27, "highest_NQR_line_MHz": 2.18}, "O3": {"Vzz_1e21_V_per_m2": 11.8, "asymmetry": 0.04, "Vzz_axis": "towards a neighbouring Fe", "isotope": "17O", "quadrupole_coupling_size_MHz": 7.29, "highest_NQR_line_MHz": 2.19}}}, "ground_state": {"method": "r²SCAN+U", "program": "dft", "energy_above_hull_meV_per_atom": 0, "magnetic_order": "ferromagnetic"}, "notes_on_the_results": {"notes": ["By Löwdin's projections, O1's p orbital along the axis of Vzz holds 1.50 electrons, and the two across it 1.76 each on average; O2's p orbital along the axis of Vzz holds 1.50 electrons, and the two across it 1.76 each on average; O3's p orbital along the axis of Vzz holds 1.50 electrons, and the two across it 1.76 each on average. These counts move charge from anions to cations, so they compare only between sites with like neighbours, and to about 0.03 electron. In our tests such counts followed large changes of a gradient, but not always those of about 10%.", "At Ca, Fe1 and Fe2, a coarser mesh of k-points may change the gradient by up to a quarter, or by 0.04 × 10²¹ V/m² where it is small.", "The remaining notes are on the crystal's structure and ground state.", "The crystal's structure is within 0.1 Å of space group Pnma.", "The electrons with a U may settle in several states, and this is the lowest that a search found in this cell.", "The crystal comes out as a metal with its U, which suits insulators: a U favours moments, and an order of charges or orbitals that would open a gap can be missed."]}, "run_times": {"this_property": ["r²SCAN+U single point with electric field gradients, 2 runs (20 atoms, spin-polarised): 67 s (420 k-points) and 1.8 min (864 k-points) on 16 vCPUs (AMD EPYC).", "r²SCAN+U single point (20 atoms, 420 k-points, spin-polarised): 66 s on 16 vCPUs (AMD EPYC).", "Together these used 65 vCPU-minutes."]}}